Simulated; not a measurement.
{"formula": "La2Mg15In2", "space_group": "R-3m", "property": "optical response and colour of a metal", "method": {"name": "r²SCAN", "program": "dft", "known_error": "In our tests on 21 metals, its reflectance near 633 nm missed the measured one by 4 percentage points in the median, but by 19 to 28 in copper, TiN and AuAl₂, and in an earlier test by 38 in VN."}, "notes": ["The spectrum is that of independent particles, without local fields or spin–orbit coupling. The free electrons' damping isn't calculated, but taken as 0.1 eV. The transitions between bands are smeared by 0.1 eV, and their lifetimes, which would smooth peaks and dips, are left out.", "A reflectance is a flat surface's at normal incidence, and the colour is that of its mirror reflection in daylight. They and ε are means over polarisations. The film is free-standing and has that mean ε, and the sunlight is AM1.5G. The sphere is far smaller than the wavelength, and a value for a range is a mean over photon energy. The dip is the lowest clear local minimum from 390 to 750 nm, and its place is only rough.", "r²SCAN misplaces the f levels of La, so the transitions from or to them are unreliable.", "The lowest plasmon is taken as the first energy at which ε₁ rises through zero with an ε₂ under 2, or under 5 if that zero is sharp. The strongest peak of energy loss can lie far higher. Over 8 eV ε₁ often grazes zero, so the plasmon can be many eV wide, and another zero could have counted. Its energy hasn't been tested against measurement."], "values": {"unscreened_plasma_energy_of_free_electrons_eV": 3.01, "polarisation_of_plasmon_and_onset": "none, as they are those of the mean ε", "lowest_plasmon_eV": 10.85, "interband_onset_eV": null, "reflectance_percent": {"450 nm": 71, "550 nm": 72, "633 nm": 75, "650 nm": 75}, "permittivity_at_633_nm": {"ε1": -21, "ε2": 24}, "dip_in_reflectance": {"wavelength_nm": 490, "reflectance_percent": 69}, "interband_ε2": {"0.5 eV": 84, "0.75 eV": 59, "1 eV": 63, "1.25 eV": 56, "1.5 eV": 53, "2 eV": 22, "3 eV": 11, "5 eV": 1.9}, "plasmonic_quality_−ε1/ε2_at_633_nm": 0.86, "colour_CIELAB": {"L*": 88, "a*": 2, "b*": 2, "C*": 2}, "sunlight_absorbed_by_an_opaque_piece_percent": 28, "daylight_through_a_10_nm_film_percent": 19, "width_of_hyperbolic_range_eV": 0.0, "absorption_of_a_small_sphere_in_water_um2_per_um3": {"400 to 700 nm": 11, "700 to 1350 nm": 2.6}, "mean_interband_ε2_from_800_to_2500_nm": 62}, "structure": {"cell": {"a": 10.296, "c": 15.191}, "sites": [["La", "6c", 0, 0, 0.327], ["Mg", "9d", 0.5, 0, 0.5], ["Mg", "18f", 0.3027, 0, 0], ["Mg", "18h", 0.1632, 0.8368, 0.488], ["In", "6c", 0, 0, 0.0988]], "relaxed_in": "r²SCAN", "starting_structure": "a calculated one from the Alexandria database"}, "ground_state": {"method": "r²SCAN", "program": "dft", "energy_above_hull_meV_per_atom": 27, "magnetic_order": "none"}, "notes_on_the_results": {"notes": ["The free electrons' plasma energy is 3.01 eV (3.0 across c and 3.1 along c). The mean ε₁ first rises through zero at 0.36 eV, but with an ε₂ of 101 that is too damped to count as a plasmon. The lowest zero that is sharp, or has little loss, is the plasmon at 10.85 eV.", "The mean ε₂ of the transitions between bands is already over 1 at 0.3 eV, the lowest energy that is looked at, so no onset is given. A clear window, in which it stays under 1 just above the plasmon, is looked for only where the plasmon lies under 5 eV.", "At 633 nm, depending on the polarisation, it reflects 76% across c and 74% along c, a contrast of 2 points.", "The absorption of a small sphere of it in water has no strong, clear peak between 0.5 and 5 eV, but rises to 178 μm² per μm³ by 5 eV. The sphere's plasmon needs ε₁ near −3.5 and a small ε₂.", "From 0.32 eV to 0.68 eV, ε₁ is negative for one polarisation and positive for another, and that is the widest of several such stretches. But to count as hyperbolic it has to be larger in size than ε₂ in both, and no such range is 0.05 eV wide. Within that stretch it comes nearest at 0.40 eV, where ε is 20 + 102i across c and −17 + 86i along c."]}, "run_times": {"this_property": ["r²SCAN single point with independent-particle optics (19 atoms, 175 k-points, 253 bands, k·p interpolation between the k-points): 68 s on 16 vCPUs (AMD EPYC)."]}}